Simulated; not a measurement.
{"formula": "ZrSe2", "space_group": "P-3m1", "property": "relaxed structure and ground state", "method": {"name": "BEEF-vdW", "program": "VASP 6.6.1", "in_general": "The crystal is relaxed with density functional theory in VASP, a plane-wave PAW code, using BEEF-vdW, a nonlocal van der Waals functional that was trained on molecules, solids and surfaces, with spin. DFT starts from a learned potential's guess (PET-MAD or PET-OMat) where that lies near the starting structure, and from the starting structure too where the guess goes far. A few collinear magnetic orders are tried wherever a moment survives, and the relaxation keeps the starting symmetry unless such an order lowers it. All this is at 0 K, for perfectly ordered crystals, without zero-point energy, spin–orbit coupling or a Hubbard U. VASP gives the energies, forces and stresses, and our own optimiser moves the atoms and the cell, with the stress corrected for the finite cutoff."}, "values": {"volume_Å3_per_atom": 27.98, "density_g_per_cm3": 4.93, "formation_energy_eV_per_atom": -1.341, "band_gap_eV": 0.48, "least_direct_gap_eV": 1.14, "magnetic_order": "none"}, "structure": {"cell": {"a": 3.814, "c": 6.663}, "sites": [["Zr", "1a", 0, 0, 0], ["Se", "2d", "1/3", "2/3", 0.2382]], "relaxed_in": "BEEF-vdW", "starting_structure": "a calculated one from the Materials Project", "before_relaxation": {"space_group": "P-3m1", "cell": {"a": 3.811, "c": 6.4}, "sites": [["Zr", "1a", 0, 0, 0], ["Se", "2d", "1/3", "2/3", 0.2441]]}}, "notes_on_the_results": {"notes": ["Relaxed ZrSe₂: space group P-3m1, 3 atoms in the primitive cell, 27.98 Å³ per atom, 4.93 g/cm³", "Neighbours: Zr has 6 Se at 2.71 Å [ZrSe₆ octahedron]. Se has 3 Zr at 2.71 Å. The shortest Zr–Zr distance is 3.81 Å.", "The strongest bonds, judged by their lengths, form layers, and the shortest contact between those is Se–Se at 4.13 Å.", "Formation energy: −1.341 eV per atom, from hcp Zr (space group P6_3/mmc) and trigonal Se (space group P3_121).", "Magnetism: no moments survive from a start with parallel spins.", "Band gap (BEEF-vdW): 0.48 eV, indirect, from Γ to L. The least direct gap is 1.14 eV, at Γ."]}, "run_times": {"this_calculation": ["VASP, BEEF-vdW single point, 2 runs (3 atoms): 26 s (288 k-points) and 30 s (75 k-points, spin-polarised, light settings) on 16 vCPUs (AMD EPYC).", "The learned potential PET-OMat, finite-difference Hessian to precondition DFT's relaxation, 2 runs (3 atoms): 12 s each on 4 vCPUs (AMD EPYC).", "VASP, BEEF-vdW relaxation, 2 runs (3 atoms): 47 s (288 k-points, 3 steps) and 53 s (144 k-points, 4 steps) on 16 vCPUs.", "VASP, BEEF-vdW single point with band energies (3 atoms, 288 k-points, bands at 218 k-points): 85 s on 16 vCPUs (AMD EPYC).", "Together these used 66 vCPU-minutes."]}}